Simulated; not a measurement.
{"formula": "Ag2GeTe2S", "space_group": "Cmc2_1", "property": "quasiparticle band gap", "method": {"name": "G₀W₀ from HSE06 with the DFT code's correction for the incomplete basis, without phonons or spin–orbit coupling, but for the values that name the coupling", "program": "The DFT code, with the basis correction from", "known_error": "In our tests on 27 compounds of Ag, G₀W₀ from HSE06 with the basis correction and the self-energy's diagonal alone missed 14 measured band gaps by 0.3 eV on average (by 11% in the median) and by 0.8 at worst, and was too wide in 13 and too narrow in 1. It lay from 0.01 eV above to 1.25 eV above the 13 measured optical gaps, which excitons can lower, and differed from them by 20% in the median. Spin–orbit coupling was included in 1 of those tests."}, "notes": ["For the gap with spin–orbit coupling, each band edge is moved as the coupling moves it in r²SCAN.", "Coordinates of k are in the reciprocal axes of the conventional cell."], "structure": {"cell": {"a": 13.102, "b": 7.352, "c": 6.824}, "sites": [["Ag", "8b", 0.1386, 0.1679, 0], ["Ge", "4a", 0, 0.355, 0.4977], ["Te", "8b", 0.1633, 0.1932, 0.3988], ["S", "4a", 0, 0.3616, 0.8517]], "relaxed_in": "r²SCAN+rVV10", "starting_structure": "a calculated one from the Alexandria database"}, "values": {"band_gap_eV": 0.99, "gap_type": "indirect", "valence_top_at": "zone-boundary point k = (1, 0, 0)", "conduction_bottom_at": "Γ", "least_direct_gap_eV": 1.18, "least_direct_gap_at": "Γ", "numerical_error_eV": 0.25, "quasiparticle_weight_at_valence_top": 0.77, "quasiparticle_weight_at_conduction_bottom": 0.78, "gap_between_the_same_states_in_HSE06_eV": 0.7, "gap_between_the_same_states_with_bare_exchange_eV": 5.6, "band_gap_with_spin_orbit_eV": 0.96, "least_direct_gap_with_spin_orbit_eV": 1.12}, "ground_state": {"method": "r²SCAN+rVV10", "program": "dft", "energy_above_hull_meV_per_atom": 59, "band_gap_eV": 0.24, "band_gap_with_spin_orbit_eV": 0.21, "magnetic_order": "none"}, "notes_on_the_results": {"notes": ["On 48 k-points, with the screening and the empty bands cut off at 100 eV, G₀W₀'s gap is an unconverged 0.88 eV between the final edge states. Extrapolating the mesh, from 27 and 48 points, changes that by +0.03 eV. The DFT code's own correction for the incomplete basis, taken from two further runs on that finer mesh, one without it and one with it and with the program's own choice of bands and screening cutoff, changes it by +0.08 eV. The numerical error is about ±0.25 eV, mostly from the basis. The basis's share of that error isn't measured for this crystal, but is taken as 40% of the correction, and at least 0.25 eV.", "The compact d levels of Ag converge very slowly with the basis in GW, so where they form a band edge, the gap rests on the DFT code's correction for that basis, and may be off by a few tenths of an eV.", "With the coupling, r²SCAN's least direct gap is 0.41 eV. Its bands are taken not to be inverted, since the states on the gap's two sides don't exchange their weights on the elements.", "As is usual, this G₀W₀ takes only the self-energy's diagonal, and linearises the quasiparticle equation. The weights Z are from the runs without the basis correction.", "The DFT code gives the quasiparticle levels and their correction for the basis, and our own scripts extrapolate them in k-points and interpolate them onto a denser mesh of k-points."]}, "run_times": {"this_property": ["G₀W₀@HSE06 quasiparticle energies with their ground state (12 atoms, 3×3×3 k-mesh, 836 bands, 100 eV screening cutoff): 78 s on 16 vCPUs (AMD EPYC).", "G₀W₀@HSE06 quasiparticle energies with their ground state (12 atoms, 48 k-points, 836 bands, 100 eV screening cutoff): 2.2 min on 60 vCPUs (Intel Xeon).", "r²SCAN+rVV10 single point with band energies, 2 runs (12 atoms, 72 k-points): 19 s (bands at 3 k-points) and 28 s (bands at 17 k-points) on 4 vCPUs.", "G₀W₀@HSE06 quasiparticle energies without the basis correction, with their ground state (12 atoms, 48 k-points, 836 bands, 100 eV screening cutoff): 9.2 min on 4 vCPUs (Intel Xeon).", "G₀W₀@HSE06 quasiparticle energies with the basis correction, with their ground state (12 atoms, 48 k-points, 511 bands, 100 eV screening cutoff): 6.5 min on 4 vCPUs (Intel Xeon).", "r²SCAN single point, 2 runs (12 atoms): 17 s (36 k-points) and 28 s (120 k-points) on 4 vCPUs (AMD EPYC).", "r²SCAN single point with band energies, 4 runs (12 atoms): from 18 s (48 k-points, bands at 9 k-points) to 3.0 min (72 k-points, bands at 86 k-points) on 4 vCPUs, summing to 4.2 min.", "r²SCAN+SOC single point with band energies, 2 runs (12 atoms, 48 k-points): 22 s (bands at 9 k-points) and 29 s (with a search for the band edges over many further k-points) on 16 vCPUs (AMD EPYC).", "Together these used 4.2 vCPU-hours."]}}